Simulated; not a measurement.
{"formula": "CaCo2O4", "space_group": "Cmcm", "property": "band gap", "method": {"name": "HSE06, without phonons or spin–orbit coupling", "program": "dft", "known_error": "In our tests on 44 magnetic insulators of 3d metals, HSE06 missed the measured gap, mostly an edge of absorption, by 0.7 eV on average, and was usually too wide."}, "notes": ["Whether the gap is direct is judged in the zone of the magnetic cell, which is twice as large as the crystal's primitive cell and folds its bands.", "Excitations within a partly filled d shell can absorb light far below this gap.", "The remaining notes are on the crystal's structure and ground state.", "r²SCAN+U can choose the wrong magnetic order, or give one to a crystal that really has none."], "caution": "The crystal's structure or ground state is in some doubt; see the notes after the results.", "values": {"band_gap_eV": 2.76, "gap_type": "indirect", "least_direct_gap_eV": 2.93, "sizes_of_the_largest_moments_within_atomic_spheres_μB": {"Co": 2.99, "O": 0.35}}, "structure": {"cell": {"a": 3.077, "b": 9.785, "c": 9.667}, "sites": [["Ca", "4c", 0, 0.1076, 0.25], ["Co", "8f", 0, 0.3648, 0.0678], ["O", "4a", 0, 0, 0], ["O", "4c", 0, 0.4294, 0.25], ["O", "8f", 0, 0.2744, 0.6075]], "relaxed_in": "r²SCAN+U (U = 2.3 eV on Co)", "starting_structure": "a calculated one from the Materials Project"}, "ground_state": {"method": "r²SCAN+U", "program": "dft", "energy_above_hull_meV_per_atom": 106, "band_gap_eV": 1.58, "magnetic_order": "antiferromagnetic", "kind_of_order_is_decided_in_this_method": false}, "notes_on_the_results": {"notes": ["The remaining notes are on the crystal's structure and ground state.", "The crystal lies 106 meV per atom above another structure of this formula, one from the Materials Project in space group Pmmn.", "Another structure of this formula, one from the Materials Project in space group Pnma, lies 67 meV per atom below the crystal."]}, "run_times": {"this_property": ["HSE06 single point with band energies (28 atoms, 32 k-points, bands at 2 k-points, spin-polarised): 45 s on 16 vCPUs (AMD EPYC)."]}}